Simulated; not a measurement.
{"formula": "GdPt2", "space_group": "Fd-3m", "property": "relaxed structure and ground state", "method": {"name": "AM05", "program": "VASP 6.6.1", "in_general": "The crystal is relaxed with density functional theory in VASP, a plane-wave PAW code, using AM05, a GGA functional, with spin. DFT starts from a learned potential's guess (PET-MAD or PET-OMat) where that lies near the starting structure, and from the starting structure too where the guess goes far. A few collinear magnetic orders are tried wherever a moment survives, and the relaxation keeps the starting symmetry unless such an order lowers it. All this is at 0 K, for perfectly ordered crystals, without zero-point energy, spin–orbit coupling, a Hubbard U or long-range dispersion forces. VASP gives the energies, forces and stresses, and our own optimiser moves the atoms and the cell, with the stress corrected for the finite cutoff."}, "caution": "Some of these results are doubtful; see the notes after them.", "values": {"volume_Å3_per_atom": 18.34, "density_g_per_cm3": 16.52, "formation_energy_eV_per_atom": -1.087, "band_gap_eV": 0.0, "magnetic_order": "ferromagnetic", "net_spin_moment_μB_per_formula_unit": 7.01, "largest_atomic_spin_moment_μB": 6.93}, "structure": {"origin_choice": 2, "cell": {"a": 7.607}, "sites": [["Gd", "8a", 0.125, 0.125, 0.125], ["Pt", "16d", 0.5, 0.5, 0.5]], "relaxed_in": "AM05", "starting_structure": "a measured one from the Crystallography Open Database", "before_relaxation": {"space_group": "Fd-3m", "origin_choice": 2, "cell": {"a": 7.634}, "sites": [["Gd", "8a", 0.125, 0.125, 0.125], ["Pt", "16d", 0.5, 0.5, 0.5]]}}, "measured": ["Measured at an unlisted temperature: a = 7.634 Å (Journal of Physics F 6, 1125, 1976; COD 1522996). The relaxed volume is 1.1% smaller."], "notes_on_the_results": {"notes": ["Relaxed GdPt₂: space group Fd-3m, 6 atoms in the primitive cell, 18.34 Å³ per atom, 16.52 g/cm³", "Neighbours: Gd has 12 Pt at 3.15 Å and 4 Gd at 3.29 Å. Pt has 6 Pt at 2.69 Å and 6 Gd at 3.15 Å [icosahedron].", "Formation energy: −1.087 eV per atom, from hcp Gd (space group P6_3/mmc, antiferromagnetic in AM05, unlike the real metal) and fcc Pt (space group Fm-3m).", "Magnetism: undecided, since the lowest states are too close to rank with confidence. One has opposed spins and no net moment, and the results here are for another, which is ferromagnetic, with a net moment of 7.01 μB per formula unit (μ₀M = 1.484 T). The moments within atomic spheres, whose radii are about 0.4 of each atom's shortest bond and so grow with it, are Gd 6.93 μB.", "No state is clearly lower than this one, of those found from five collinear starts. On the structure relaxed from parallel spins, rougher runs with fewer k-points give the states these energies in meV per Gd, by the share of Gd–Gd pairs that are opposed: 3/4 at 3.29 Å, −5.0; half at 3.29 Å, −2.8; 1/4 at 3.29 Å, −2.0; all at 3.29 Å, −1.2; parallel, 0. With the full k-points, and relaxed only where that promised a gain, the best other state lies 1.6 meV per Gd lower. That is within these runs' error, and here parallel spins are shown.", "Band gap (AM05): none, so it is a metal. The density of states at the Fermi level, averaged over about 0.1 eV, is 0.41 per eV per atom. Its spin polarisation is 9%, in favour of the majority spin."]}, "run_times": {"this_calculation": ["VASP, AM05 single point, 9 runs (spin-polarised): from 35 s (6 atoms, 4×4×4 k-mesh, light settings) to 6.3 min (12 atoms, 256 k-points) on 16 vCPUs (AMD EPYC), summing to 20 min.", "The learned potential PET-OMat, finite-difference Hessian to precondition DFT's relaxation (6 atoms): 8 s on 4 vCPUs (AMD EPYC).", "VASP, AM05 relaxation (6 atoms, 6×6×6 k-mesh, spin-polarised, 3 steps): 3.3 min on 16 vCPUs (AMD EPYC).", "VASP, AM05 single point with band energies (6 atoms, 8×8×8 k-mesh, bands at 45 k-points, spin-polarised): 87 s on 16 vCPUs (AMD EPYC).", "Together these used 6.6 vCPU-hours."]}}